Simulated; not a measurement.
{"formula": "AlH3", "space_group": "R-3c", "property": "spin–orbit splittings at the band edges", "method": {"name": "r²SCAN with spin–orbit coupling", "program": "dft", "known_error": "In our tests on 11 semiconductors with no atom heavier than tellurium, r²SCAN's split-off energies were typically 5% under the measured ones (in Carrier and Wei, arXiv:cond-mat/0403409), while its gaps are usually too narrow, and its spin splittings have had only one test against measurement (Sakano et al., arXiv:1205.3005)."}, "notes": ["The bands, and so the gap, were made self-consistent with spin–orbit coupling, with no atom moved.", "The crystal has an inversion, which with time reversal keeps every level twofold, so no band's spins are split.", "Coordinates of k are in the reciprocal axes of the conventional cell.", "The remaining notes are on the crystal's structure and ground state.", "The gap in r²SCAN is typically 20 to 30% too narrow, by our tests."], "structure": {"cell": {"a": 4.434, "c": 11.761}, "sites": [["Al", "6b", 0, 0, 0], ["H", "18e", 0.3728, 0, 0.25]], "relaxed_in": "r²SCAN", "starting_structure": "a calculated one from the Materials Project"}, "values": {"r²SCAN_gap_without_the_coupling_eV": 3.01, "r²SCAN_gap_with_the_coupling_eV": 3.01, "valence_top_at": "near k = (0.08, 0.28, 0.87)", "conduction_bottom_at": "Γ", "valence_spin_splitting_meV": 0, "valence_spin_splitting_coefficient_α_eV_Å": 0, "conduction_spin_splitting_meV": 0, "conduction_spin_splitting_coefficient_α_eV_Å": 0}, "measured": ["Measured: optical gap 3.72 eV (powder, UV-vis diffuse reflectance absorption edge)."], "ground_state": {"method": "r²SCAN", "program": "dft", "energy_above_hull_meV_per_atom": 0, "magnetic_order": "none"}, "notes_on_the_results": {"notes": ["Without the coupling, neither edge is a threefold level that lies clear of the other bands, so no split-off energy is given."]}, "run_times": {"this_property": ["r²SCAN+SOC single point with band energies (8 atoms, 5×5×5 k-mesh, with a search for the band edges over many further k-points): 6 s on 16 vCPUs (Intel Xeon)."]}}